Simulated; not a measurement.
{"formula": "La3SbO7", "space_group": "Cmcm", "property": "lattice thermal conductivity", "of": {"temperature_K": 300}, "method": {"name": "the phonons' Boltzmann equation with three-phonon, four-phonon and isotope scattering, and wave-like tunnelling between branches, on forces from r²SCAN", "program": "The DFT code, phono3py 4.13 and FourPhonon 1.3, with our own scripts for the force constants", "known_error": "In our tests near 300 K, some in PBEsol, crystals that were too anharmonic for this method or had imaginary modes came out at 0.3 to 4 times the measured value."}, "notes": ["The crystal is taken as perfectly ordered, and any mixing of its elements on one kind of site, as in a solid solution, would usually lower the conductivity, and greatly if their masses differ widely.", "An element's sites are numbered in the order in which the structure lists them.", "Wavevectors q are in the reciprocal axes of the conventional cell.", "The values leave out spin–orbit coupling.", "The remaining notes are on the crystal's structure and ground state.", "The gap in r²SCAN is typically 20 to 30% too narrow, by our tests."], "caution": "Some of these results are doubtful; see the notes after them.", "values": {"conductivity_W_per_m_K": null}, "structure": {"cell": {"a": 11.18, "b": 7.619, "c": 7.765}, "sites": [["La", "4a", 0, 0, 0], ["La", "8g", 0.2275, 0.2969, 0.25], ["Sb", "4b", 0, 0.5, 0], ["O", "4c", 0, 0.4241, 0.25], ["O", "8g", 0.1305, 0.0237, 0.25], ["O", "16h", 0.1243, 0.3167, 0.5346]], "relaxed_in": "r²SCAN", "starting_structure": "a calculated one from the Materials Project"}, "ground_state": {"method": "r²SCAN", "program": "dft", "energy_above_hull_meV_per_atom": 0, "magnetic_order": "none"}, "notes_on_the_results": {"notes": ["The conductivity isn't settled, since at 300 K the calculated widths of its phonons are on average 9.7% of their frequencies, and we trust this perturbation theory only up to 8%. The fitted force constants give no imaginary phonon.", "The solution itself came to 1.81 W/(m K), as a mean over directions. That and the figures below may be far off, and count as no values. In our tests, crystals that were too anharmonic mostly came out at 0.4 to 0.9 times their measured conductivities, but CuI at 4 times. The force constants were fitted to the forces in 64 randomly displaced supercells, with Born charges found by perturbation theory with r²SCAN.", "By direction, the solution came to 1.74 W/(m K) along a, 1.39 along b and 2.30 along c.", "The heat capacity is 2.25 MJ/(m³ K). In displacements as large as classical thermal motion's, the cubic forces are 15% of the harmonic ones. The strongest bonds set that figure, which says little of a loosely held atom. Over all the modes, most of which carry little heat, the phonons' widths are on average 9.7% of their frequencies. Four-phonon collisions make 23% of the scattering of those that carry the heat.", "Half of the heat is carried by phonons below 91 cm⁻¹, and nine tenths below 410, in a spectrum that reaches 723. Half is carried by free paths of over 3.4 nm, in modes that hold 2.0% of the heat capacity. Half is carried by phonons that are faster than 2.7 km/s, and half by those that live longer than 1.3 ps. These medians follow whichever modes still carry the heat, so more scattering can raise them.", "By frequency, in steps of 100 cm⁻¹ from zero, the shares of the heat are 53, 18, 12, 7, 3 and 4%, with 3% above 600. By branch, counted from the lowest at each wavevector, the first 6 carry 14, 19, 2, 2, 8 and 3%, and the other 60 together 51%.", "These are the 8 modes with the largest shares of the heat on this mesh of 250 wavevectors, each with its number of equivalent wavevectors, its frequency, speed and lifetime, and their joint share: branch 1 at q = (0, 1/5, 0), ×2, 26 cm⁻¹, 2.9 km/s, 40 ps, 5.7%; branch 2 at q = (1/5, 0, 0), ×2, 22 cm⁻¹, 3.6 km/s, 43 ps, 5.5%; branch 1 at q = (1/5, 0, 0), ×2, 19 cm⁻¹, 3.2 km/s, 50 ps, 5.2%; branch 2 at q = (1/5, 0, 1/5), ×4, 32 cm⁻¹, 3.0 km/s, 20 ps, 4.5%; branch 2 at q = (1/5, 1/5, 0), ×4, 33 cm⁻¹, 3.0 km/s, 16 ps, 3.8%; branch 5 at q = (1/5, 0, 1/5), ×4, 64 cm⁻¹, 5.6 km/s, 4.4 ps, 3.6%; branch 2 at q = (0, 1/5, 0), ×2, 28 cm⁻¹, 3.0 km/s, 12 ps, 1.9%; branch 1 at q = (1/5, 1/5, 0), ×4, 30 cm⁻¹, 2.6 km/s, 5.8 ps, 1.1%. The modes nearest Γ also stand for the longer waves that the mesh misses, so their shares, and those of the lowest frequencies, depend on the mesh. The four-phonon rates are sampled at random, so the lifetime and share of a mode that is scattered mostly that way can be far off.", "It would be 46% higher without four-phonon scattering, the same with one isotope of each element, and the same by relaxation times, which treat every collision as resisting the flow. The rise without four-phonon scattering is more than those collisions' share suggests, partly since it rests on modes with little other scattering, which are sampled coarsely. Tunnelling between modes gives 31% of it, or 0.56 W/(m K), which is left out of the shares of the heat above. Our own correction for the longest sound waves, which phono3py's mesh samples poorly, gives 8% of the conductivity. In grains of 100 nm, whose walls scatter every phonon, it is 1.59 W/(m K), or 88% as much. Of the heat in those grains, tunnelling aside, half is carried below 136 cm⁻¹ and nine tenths below 464, and the lowest three branches carry 24%. With the bulk crystal's tunnelling, the conductivity within such a grain is 1.40 W/(m K) along a, 1.18 along b and 2.17 along c. Tunnelling isn't calculated again for the mean values without four-phonon scattering, with one isotope of each element and in grains, but is held at 0.56 W/(m K).", "By the fitted force constants, the lowest optical mode at Γ is 44 cm⁻¹, moving the atoms mostly along b, with 81% of its kinetic energy on La (63% on La1 and 18% on La2) and 12% on O; and the lowest mode of the waves that double the cell, at the zone-boundary point q = (1, 0, 0), is 40 cm⁻¹, moving the atoms mostly along b, with 93% of its kinetic energy on La (88% on La1).", "At 300 K its phonons are strongly damped. Heat then also shifts their frequencies, which is left out, and can change the value by a third or more.", "A separate calculation of its harmonic spectrum, by frozen waves, found no imaginary mode at its own wavevectors.", "The remaining notes are on the crystal's structure and ground state.", "Learned potentials relaxed some other structures of this formula and put them higher, and DFT didn't calculate them, so one may still be lower."]}, "run_times": {"this_property": ["Drawing of randomly displaced supercells: 2 s on 4 vCPUs (Intel Xeon).", "r²SCAN single point, 66 runs: from 10 s (66 atoms, 4 k-points) to 40 s (110 atoms, 2×2×2 k-mesh) on 16 vCPUs (AMD EPYC), summing to 22 min.", "r²SCAN single point, 2 runs (88 atoms, 2 k-points): 26 to 27 s each on 4 vCPUs (AMD EPYC).", "r²SCAN DFPT permittivity and Born charges with their ground state (22 atoms, 36 k-points, further k-points of its own for the field's response): 22 s on 16 vCPUs (AMD EPYC).", "phono3py and FourPhonon, phonon Boltzmann transport with three-phonon scattering and randomly sampled four-phonon processes, after a fit of force constants to given forces (22 atoms, 250 three-phonon q-points): 4.3 min on 16 vCPUs (Intel Xeon).", "Together these used 7.2 vCPU-hours."]}}